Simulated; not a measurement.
{"formula": "Zr3NbCu2", "space_group": "P4/mmm", "property": "Bader charges", "method": {"name": "r²SCAN, with Bader's analysis of the density", "program": "our DFT code", "known_error": "In our tests on over 100 crystals, our DFT code's and VASP's mean charges of an element differed by 0.01 e in the median, and by about 0.3 e at most, in perchlorates, where our DFT code's match a calculation with all the electrons."}, "notes": ["Sites are numbered by element in the order of the structure's list, and are given only where an element's atoms differ by 0.05 e or more.", "A Bader charge is not an oxidation state: in a salt it's usually smaller, and in an alloy it also counts how the atoms share the space.", "Our own script averages the atoms' charges, and gives any maximum of the density on a bond between two like atoms of a non-metal or metalloid to those atoms.", "Electrons between the atoms, as in an electride, count as an atom's unless the density has a maximum there.", "The remaining notes are on the crystal's structure and ground state.", "r²SCAN can give a metal moments that are too large, or that the real one lacks, and can choose the wrong order."], "caution": "The crystal's structure or ground state is in some doubt; see the notes after the results.", "structure": {"cell": {"a": 3.294, "c": 10.177}, "sites": [["Zr", "1a", 0, 0, 0], ["Zr", "2g", 0, 0, 0.3234], ["Nb", "1d", 0.5, 0.5, 0.5], ["Cu", "2h", 0.5, 0.5, 0.1662]], "relaxed_in": "r²SCAN", "starting_structure": "a calculated one from the Alexandria database"}, "values": {"mean_charges_e": {"Zr": 1.06, "Nb": -0.73, "Cu": -1.23}, "charges_of_unlike_sites_e": {"Zr1": 1.23, "Zr2": 0.98}, "mean_basin_volumes_Å3": {"Zr": 16.4, "Nb": 22.4, "Cu": 19.4}}, "ground_state": {"method": "r²SCAN", "program": "our DFT code", "energy_above_hull_meV_per_atom": 88, "magnetic_order": "antiferromagnetic", "kind_of_order_is_decided_in_this_method": false}, "notes_on_the_results": {"notes": ["The remaining notes are on the crystal's structure and ground state.", "The magnetic order is undecided, since the lowest states are too close to rank with confidence."]}, "run_times": {"this_property": ["Our DFT code, r²SCAN single point with Bader charges (12 atoms, 484 k-points, spin-polarised): 26 s on 16 vCPUs (AMD EPYC)."]}}